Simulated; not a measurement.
{"material": "amorphous Hf₀.₉Sc₀.₁O₁.₉₅ on GaN", "family": "amorphous insulators on GaN and silicon carbide", "design": {"channel": "GaN", "host": "Hf", "guest": "Sc", "share": 0.1, "nitrogen": 0}, "what": "one periodic stack of amorphous Hf₀.₉Sc₀.₁O₁.₉₅ and GaN(0001), with two interfaces", "formula": "Ga120Hf32Sc4H18N120O79", "method": "Quenched from the melt with the learned potential PET-MAD, and partly relaxed in r²SCAN with the channel's inner planes held. The barriers use this stack's line-up, HSE06 edges for the channel, and dielectric-dependent PBE0 edges for the vibrating glass. The channel is two mirrored halves, whose backs are capped with hydrogen and face each other across a gap.", "check_against_measurements": {"summary": "Barriers for holes were compared with 18 photoemission values from three groups, mostly of simple oxides on GaN. A change of insulator within one group's values was 0.63 eV off, against 1.03 eV for predicting no change, but among the metal oxides alone it was hardly better than predicting no change. Barriers for electrons failed the same check (1.6 eV off, no better than no change), and oxynitrides, the interface's own dipole and the other properties are unchecked.", "properties": {"barrier for holes": {"bar": "missed, with an error in a change of 0.63 eV, where 0.5 was allowed and predicting no change gives 1.03", "least_change_taken_as_resolved": "0.65 eV"}}, "failed": {"barrier for electrons": "an error in a change of 1.63 eV, against a bar of 0.50 and 1.60 for predicting no change"}}, "known_limit": "Against 12 measured cases on GaN and SiC, ten of this method's conduction edges were within about 0.8 eV, as often high as low. MgO's was about 3 eV too low, and that of an oxide of Al and Ti 1.5 eV too high. So a change in the barrier for electrons between insulators was no better than predicting none.", "caveats": ["By our own rule, a cell is partly crystallised if its cations' strongest Bragg peak is over half a perfect crystal's. Glassy ones have 0.15 to 0.4 of it, and some lie between.", "The hybrid's gaps of these glasses can miss those of real films by about 2 eV either way. Silica's is 9.9 eV against a measured 8.9 (Afanas'ev and Stesmans, 2000), and MgO's barriers on GaN are 2.3 eV for holes and 0.1 for electrons, against a measured 1.2 and 2.8 (Supardan and colleagues, 2019)."], "against_photoemission": "This very pair wasn't compared. In the check's HfO₂ on GaN, the barrier for holes is 0.31 eV above the median of 2 series of measurements (whose values span 1.3 eV). This design may miss by another amount.", "quench_ps": 13.8, "partly_crystallised": false, "strongest_bragg_peak_of_the_cations": 0.287, "barriers_ev": {"electrons": 1.717, "holes": 1.188}, "r2scan_gap_at_one_k_point_ev": 2.368, "largest_force_left_ev_angstrom": 0.095, "structure_from_learned_potential": {"lattice_angstrom": [[9.567, 5.524, 0.0], [-9.567, 5.524, 0.0], [0.0, 0.0, 44.87]], "sites_fractional": [["Ga", 0.0062, 0.504, 0.6254], ["Ga", 0.1663, 0.8341, 0.6272], ["Ga", 0.0008, 0.0035, 0.625], ["Ga", 0.1691, 0.3357, 0.6263], ["Ga", 0.3387, 0.667, 0.6247], ["Ga", 0.3365, 0.1672, 0.6267], ["Ga", 0.5022, 0.4957, 0.625], ["Ga", 0.6701, 0.842, 0.6258], ["Ga", 0.497, 0.9986, 0.6253], ["Ga", 0.6692, 0.3317, 0.6248], ["Ga", 0.8347, 0.6677, 0.6185], ["Ga", 0.8345, 0.1728, 0.6234], ["N", 0.1719, 0.6708, 0.6119], ["N", 0.3299, 0.9985, 0.6113], ["N", 0.1692, 0.1677, 0.6121], ["N", 0.3375, 0.4998, 0.6104], ["N", 0.5027, 0.8345, 0.6102], ["N", 0.5039, 0.3321, 0.6103], ["N", 0.6676, 0.6705, 0.6124], ["N", 0.8363, 0.0049, 0.6105], ["N", 0.6645, 0.1648, 0.6104], ["N", 0.8357, 0.5012, 0.6107], ["N", 0.9999, 0.836, 0.6104], ["N", 0.0042, 0.3373, 0.6105], ["Ga", 0.1678, 0.6677, 0.568], ["Ga", 0.3328, 0.9998, 0.568], ["Ga", 0.1679, 0.1676, 0.5681], ["Ga", 0.3334, 0.4997, 0.5675], ["Ga", 0.5, 0.8334, 0.5674], ["Ga", 0.5001, 0.3325, 0.5674], ["Ga", 0.665, 0.6672, 0.5672], ["Ga", 0.8337, 0.0006, 0.5672], ["Ga", 0.6657, 0.1656, 0.5672], ["Ga", 0.8336, 0.4984, 0.5667], ["Ga", 0.002, 0.8355, 0.5667], ["Ga", 0.0013, 0.3339, 0.5674], ["N", 0.0, 0.5, 0.5532], ["N", 0.1667, 0.8333, 0.5532], ["N", 0.0, 0.0, 0.5532], ["N", 0.1667, 0.3333, 0.5532], ["N", 0.3333, 0.6667, 0.5532], ["N", 0.3333, 0.1667, 0.5532], ["N", 0.5, 0.5, 0.5532], ["N", 0.6667, 0.8333, 0.5532], ["N", 0.5, 0.0, 0.5532], ["N", 0.6667, 0.3333, 0.5532], ["N", 0.8333, 0.6667, 0.5532], ["N", 0.8333, 0.1667, 0.5532], ["Ga", 0.0, 0.5, 0.5095], ["Ga", 0.1667, 0.8333, 0.5095], ["Ga", 0.0, 0.0, 0.5095], ["Ga", 0.1667, 0.3333, 0.5095], ["Ga", 0.3333, 0.6667, 0.5095], ["Ga", 0.3333, 0.1667, 0.5095], ["Ga", 0.5, 0.5, 0.5095], ["Ga", 0.6667, 0.8333, 0.5095], ["Ga", 0.5, 0.0, 0.5095], ["Ga", 0.6667, 0.3333, 0.5095], ["Ga", 0.8333, 0.6667, 0.5095], ["Ga", 0.8333, 0.1667, 0.5095], ["N", 0.1667, 0.6667, 0.4953], ["N", 0.3333, 1.0, 0.4953], ["N", 0.1667, 0.1667, 0.4953], ["N", 0.3333, 0.5, 0.4953], ["N", 0.5, 0.8333, 0.4953], ["N", 0.5, 0.3333, 0.4953], ["N", 0.6667, 0.6667, 0.4953], ["N", 0.8333, 1.0, 0.4953], ["N", 0.6667, 0.1667, 0.4953], ["N", 0.8333, 0.5, 0.4953], ["N", 0.0, 0.8333, 0.4953], ["N", 1.0, 0.3333, 0.4953], ["Ga", 0.1667, 0.6667, 0.4517], ["Ga", 0.3333, 1.0, 0.4517], ["Ga", 0.1667, 0.1667, 0.4517], ["Ga", 0.3333, 0.5, 0.4517], ["Ga", 0.5, 0.8333, 0.4517], ["Ga", 0.5, 0.3333, 0.4517], ["Ga", 0.6667, 0.6667, 0.4517], ["Ga", 0.8333, 1.0, 0.4517], ["Ga", 0.6667, 0.1667, 0.4517], ["Ga", 0.8333, 0.5, 0.4517], ["Ga", 0.0, 0.8333, 0.4517], ["Ga", 1.0, 0.3333, 0.4517], ["N", 0.0, 0.5, 0.4374], ["N", 0.1667, 0.8333, 0.4374], ["N", 0.0, 0.0, 0.4374], ["N", 0.1667, 0.3333, 0.4374], ["N", 0.3333, 0.6667, 0.4374], ["N", 0.3333, 0.1667, 0.4374], ["N", 0.5, 0.5, 0.4374], ["N", 0.6667, 0.8333, 0.4374], ["N", 0.5, 0.0, 0.4374], ["N", 0.6667, 0.3333, 0.4374], ["N", 0.8333, 0.6667, 0.4374], ["N", 0.8333, 0.1667, 0.4374], ["Ga", 0.0, 0.5, 0.3938], ["Ga", 0.1667, 0.8333, 0.3938], ["Ga", 0.0, 0.0, 0.3938], ["Ga", 0.1667, 0.3333, 0.3938], ["Ga", 0.3333, 0.6667, 0.3938], ["Ga", 0.3333, 0.1667, 0.3938], ["Ga", 0.5, 0.5, 0.3938], ["Ga", 0.6667, 0.8333, 0.3938], ["Ga", 0.5, 0.0, 0.3938], ["Ga", 0.6667, 0.3333, 0.3938], ["Ga", 0.8333, 0.6667, 0.3938], ["Ga", 0.8333, 0.1667, 0.3938], ["N", 0.1667, 0.6667, 0.3795], ["N", 0.3333, 1.0, 0.3795], ["N", 0.1667, 0.1667, 0.3795], ["N", 0.3333, 0.5, 0.3795], ["N", 0.5, 0.8333, 0.3795], ["N", 0.5, 0.3333, 0.3795], ["N", 0.6667, 0.6667, 0.3795], ["N", 0.8333, 1.0, 0.3795], ["N", 0.6667, 0.1667, 0.3795], ["N", 0.8333, 0.5, 0.3795], ["N", 0.0, 0.8333, 0.3795], ["N", 1.0, 0.3333, 0.3795], ["H", 0.3333, 1.0, 0.3568], ["H", 0.1667, 0.1667, 0.3568], ["H", 0.3333, 0.5, 0.3568], ["H", 0.5, 0.8333, 0.3568], ["H", 0.6667, 0.6667, 0.3568], ["H", 0.6667, 0.1667, 0.3568], ["H", 0.8333, 0.5, 0.3568], ["H", 0.0, 0.8333, 0.3568], ["H", 1.0, 0.3333, 0.3568], ["Ga", 0.997, 0.4929, 0.001], ["Ga", 0.1671, 0.8276, 0.0026], ["Ga", 0.9979, 0.9984, 0.0007], ["Ga", 0.1641, 0.3308, 0.0003], ["Ga", 0.3325, 0.6625, 0.9999], ["Ga", 0.3307, 0.164, 0.9991], ["Ga", 0.498, 0.4986, 0.0003], ["Ga", 0.6643, 0.832, 0.9991], ["Ga", 0.4982, 0.9986, 0.0003], ["Ga", 0.6649, 0.3329, 0.9988], ["Ga", 0.8287, 0.6648, 0.0004], ["Ga", 0.8315, 0.1615, 0.0023], ["N", 0.1636, 0.6596, 0.0152], ["N", 0.3299, 0.9984, 0.0145], ["N", 0.1649, 0.1631, 0.0141], ["N", 0.3321, 0.4969, 0.0147], ["N", 0.498, 0.8317, 0.0139], ["N", 0.498, 0.3306, 0.0139], ["N", 0.6632, 0.6655, 0.0143], ["N", 0.8317, 0.9957, 0.0152], ["N", 0.6668, 0.1677, 0.0142], ["N", 0.8318, 0.4985, 0.0136], ["N", 0.9985, 0.8308, 0.014], ["N", 0.9981, 0.3289, 0.0152], ["Ga", 0.1665, 0.6653, 0.0583], ["Ga", 0.3333, 0.0006, 0.058], ["Ga", 0.1669, 0.1663, 0.0576], ["Ga", 0.3333, 0.4997, 0.0579], ["Ga", 0.4999, 0.8332, 0.0575], ["Ga", 0.4999, 0.333, 0.0575], ["Ga", 0.666, 0.6669, 0.0578], ["Ga", 0.8331, 0.999, 0.0582], ["Ga", 0.6667, 0.1673, 0.0577], ["Ga", 0.8329, 0.4995, 0.0576], ["Ga", 0.9997, 0.833, 0.0579], ["Ga", 0.0003, 0.3329, 0.0583], ["N", 0.0, 0.5, 0.0721], ["N", 0.1667, 0.8333, 0.0721], ["N", 0.0, 0.0, 0.0721], ["N", 0.1667, 0.3333, 0.0721], ["N", 0.3333, 0.6667, 0.0721], ["N", 0.3333, 0.1667, 0.0721], ["N", 0.5, 0.5, 0.0721], ["N", 0.6667, 0.8333, 0.0721], ["N", 0.5, 0.0, 0.0721], ["N", 0.6667, 0.3333, 0.0721], ["N", 0.8333, 0.6667, 0.0721], ["N", 0.8333, 0.1667, 0.0721], ["Ga", 0.0, 0.5, 0.1158], ["Ga", 0.1667, 0.8333, 0.1158], ["Ga", 0.0, 0.0, 0.1158], ["Ga", 0.1667, 0.3333, 0.1158], ["Ga", 0.3333, 0.6667, 0.1158], ["Ga", 0.3333, 0.1667, 0.1158], ["Ga", 0.5, 0.5, 0.1158], ["Ga", 0.6667, 0.8333, 0.1158], ["Ga", 0.5, 0.0, 0.1158], ["Ga", 0.6667, 0.3333, 0.1158], ["Ga", 0.8333, 0.6667, 0.1158], ["Ga", 0.8333, 0.1667, 0.1158], ["N", 0.1667, 0.6667, 0.13], ["N", 0.3333, 1.0, 0.13], ["N", 0.1667, 0.1667, 0.13], ["N", 0.3333, 0.5, 0.13], ["N", 0.5, 0.8333, 0.13], ["N", 0.5, 0.3333, 0.13], ["N", 0.6667, 0.6667, 0.13], ["N", 0.8333, 1.0, 0.13], ["N", 0.6667, 0.1667, 0.13], ["N", 0.8333, 0.5, 0.13], ["N", 0.0, 0.8333, 0.13], ["N", 1.0, 0.3333, 0.13], ["Ga", 0.1667, 0.6667, 0.1736], ["Ga", 0.3333, 1.0, 0.1736], ["Ga", 0.1667, 0.1667, 0.1736], ["Ga", 0.3333, 0.5, 0.1736], ["Ga", 0.5, 0.8333, 0.1736], ["Ga", 0.5, 0.3333, 0.1736], ["Ga", 0.6667, 0.6667, 0.1736], ["Ga", 0.8333, 1.0, 0.1736], ["Ga", 0.6667, 0.1667, 0.1736], ["Ga", 0.8333, 0.5, 0.1736], ["Ga", 0.0, 0.8333, 0.1736], ["Ga", 1.0, 0.3333, 0.1736], ["N", 0.0, 0.5, 0.1879], ["N", 0.1667, 0.8333, 0.1879], ["N", 0.0, 0.0, 0.1879], ["N", 0.1667, 0.3333, 0.1879], ["N", 0.3333, 0.6667, 0.1879], ["N", 0.3333, 0.1667, 0.1879], ["N", 0.5, 0.5, 0.1879], ["N", 0.6667, 0.8333, 0.1879], ["N", 0.5, 0.0, 0.1879], ["N", 0.6667, 0.3333, 0.1879], ["N", 0.8333, 0.6667, 0.1879], ["N", 0.8333, 0.1667, 0.1879], ["Ga", 0.0, 0.5, 0.2315], ["Ga", 0.1667, 0.8333, 0.2315], ["Ga", 0.0, 0.0, 0.2315], ["Ga", 0.1667, 0.3333, 0.2315], ["Ga", 0.3333, 0.6667, 0.2315], ["Ga", 0.3333, 0.1667, 0.2315], ["Ga", 0.5, 0.5, 0.2315], ["Ga", 0.6667, 0.8333, 0.2315], ["Ga", 0.5, 0.0, 0.2315], ["Ga", 0.6667, 0.3333, 0.2315], ["Ga", 0.8333, 0.6667, 0.2315], ["Ga", 0.8333, 0.1667, 0.2315], ["N", 0.1667, 0.6667, 0.2458], ["N", 0.3333, 1.0, 0.2458], ["N", 0.1667, 0.1667, 0.2458], ["N", 0.3333, 0.5, 0.2458], ["N", 0.5, 0.8333, 0.2458], ["N", 0.5, 0.3333, 0.2458], ["N", 0.6667, 0.6667, 0.2458], ["N", 0.8333, 1.0, 0.2458], ["N", 0.6667, 0.1667, 0.2458], ["N", 0.8333, 0.5, 0.2458], ["N", 0.0, 0.8333, 0.2458], ["N", 1.0, 0.3333, 0.2458], ["H", 0.3333, 1.0, 0.2685], ["H", 0.1667, 0.1667, 0.2685], ["H", 0.3333, 0.5, 0.2685], ["H", 0.5, 0.8333, 0.2685], ["H", 0.6667, 0.6667, 0.2685], ["H", 0.6667, 0.1667, 0.2685], ["H", 0.8333, 0.5, 0.2685], ["H", 0.0, 0.8333, 0.2685], ["H", 1.0, 0.3333, 0.2685], ["O", 0.3471, 0.7694, 0.7241], ["O", 0.4338, 0.0315, 0.8977], ["Hf", 0.4248, 0.8594, 0.8097], ["O", 0.1496, 0.7955, 0.9611], ["O", 0.0895, 0.1404, 0.8588], ["Hf", 0.2785, 0.8637, 0.8719], ["O", 0.9949, 0.466, 0.959], ["Hf", 0.6848, 0.688, 0.7959], ["O", 0.8699, 0.9011, 0.8459], ["O", 0.2463, 0.0167, 0.8515], ["O", 0.732, 0.198, 0.8551], ["O", 0.677, 0.9854, 0.7183], ["O", 0.9804, 0.255, 0.8324], ["O", 0.9957, 0.5058, 0.6655], ["Hf", 0.8727, 0.3683, 0.6925], ["O", 0.8192, 0.6723, 0.959], ["O", 0.4762, 0.9689, 0.6652], ["O", 0.5344, 0.2751, 0.8494], ["O", 0.5502, 0.9418, 0.7698], ["O", 0.2375, 0.7707, 0.8298], ["Hf", 0.545, 0.4364, 0.8691], ["O", 0.9752, 0.6433, 0.9184], ["Hf", 0.1569, 0.6387, 0.9371], ["O", 0.5207, 0.6714, 0.7107], ["O", 0.7676, 0.0595, 0.8044], ["O", 0.9682, 0.1387, 0.7687], ["Hf", 0.8862, 0.3011, 0.9301], ["O", 0.6478, 0.7665, 0.7571], ["Hf", 0.3444, 0.5105, 0.8146], ["Hf", 0.3697, 0.1718, 0.8242], ["O", 0.6831, 0.8596, 0.9589], ["Hf", 0.0064, 0.8204, 0.9377], ["O", 0.6574, 0.6224, 0.8407], ["O", 0.3407, 0.1855, 0.9569], ["O", 0.483, 0.4153, 0.7202], ["Hf", 0.3536, 0.3398, 0.7564], ["O", 0.7467, 0.5864, 0.7675], ["Sc", 0.4319, 0.6765, 0.751], ["O", 0.6883, 0.928, 0.8956], ["O", 0.7493, 0.4177, 0.72], ["O", 0.2643, 0.3817, 0.8968], ["Hf", 0.7122, 0.7786, 0.8753], ["Hf", 0.8313, 0.9912, 0.9344], ["O", 0.3816, 0.3764, 0.8363], ["O", 0.2343, 0.7051, 0.8973], ["O", 0.2703, 0.465, 0.7312], ["Hf", 0.8457, 0.048, 0.6907], ["O", 0.9314, 0.2357, 0.7168], ["Hf", 0.3284, 0.351, 0.9363], ["Hf", 0.9322, 0.5586, 0.8762], ["O", 0.3762, 0.6639, 0.6653], ["O", 0.4981, 0.4957, 0.9584], ["Hf", 0.3595, 0.4927, 0.688], ["Sc", 0.6691, 0.5187, 0.9333], ["Hf", 0.1889, 0.7585, 0.7498], ["Sc", 0.0954, 0.5829, 0.8123], ["O", 0.3089, 0.6494, 0.9599], ["Sc", 0.6678, 0.6174, 0.7248], ["O", 0.5997, 0.6118, 0.8995], ["Hf", 0.0606, 0.0093, 0.7587], ["Hf", 0.5068, 0.1078, 0.7654], ["Hf", 0.5235, 0.2874, 0.6922], ["O", 0.0326, 0.7558, 0.8615], ["Hf", 0.4991, 0.1673, 0.9339], ["O", 0.1364, 0.0735, 0.8006], ["O", 0.707, 0.276, 0.7776], ["O", 0.1921, 0.3597, 0.6664], ["O", 0.8141, 0.6896, 0.695], ["O", 0.4852, 0.3337, 0.9101], ["O", 0.1941, 0.1771, 0.7371], ["O", 0.4932, 0.1495, 0.7236], ["O", 0.1701, 0.3242, 0.9598], ["O", 0.8452, 0.1522, 0.9608], ["Hf", 0.7529, 0.9774, 0.7612], ["O", 0.4753, 0.068, 0.8124], ["O", 0.5066, 0.4718, 0.6657], ["O", 0.977, 0.9957, 0.6667], ["O", 0.8424, 0.1948, 0.6645], ["O", 0.6884, 0.3273, 0.666], ["O", 0.5103, 0.7248, 0.8134], ["O", 0.4716, 0.8946, 0.855], ["O", 0.0099, 0.4918, 0.7304], ["O", 0.2793, 0.66, 0.7816], ["O", 0.9741, 0.3959, 0.7834], ["O", 0.4831, 0.5324, 0.7779], ["O", 0.9844, 0.9791, 0.9583], ["O", 0.9083, 0.9581, 0.7249], ["Hf", 0.0945, 0.3229, 0.8729], ["Hf", 0.9628, 0.0749, 0.8178], ["O", 0.8616, 0.8872, 0.7868], ["O", 0.8812, 0.8587, 0.9041], ["O", 0.0904, 0.8633, 0.7333], ["O", 0.2171, 0.367, 0.7842], ["O", 0.9469, 0.1833, 0.907], ["Hf", 0.0674, 0.3465, 0.7501], ["Hf", 0.0553, 0.9493, 0.8705], ["Hf", 0.6136, 0.0521, 0.8811], ["O", 0.3668, 0.1773, 0.6666], ["O", 0.1958, 0.4978, 0.8413], ["O", 0.6911, 0.1988, 0.9154], ["O", 0.0232, 0.653, 0.7776], ["O", 0.3078, 0.925, 0.7719], ["O", 0.6837, 0.885, 0.6663], ["Hf", 0.8129, 0.2621, 0.8163], ["O", 0.9101, 0.4731, 0.8343], ["O", 0.1522, 0.936, 0.9067], ["O", 0.739, 0.4894, 0.8875], ["O", 0.4907, 0.0317, 0.9614], ["Hf", 0.996, 0.8539, 0.6933], ["Hf", 0.8503, 0.4729, 0.7596], ["Hf", 0.5026, 0.8456, 0.691], ["O", 0.1122, 0.8237, 0.6658], ["O", 0.0056, 0.434, 0.8954], ["O", 0.4221, 0.2329, 0.7799], ["O", 0.6607, 0.3485, 0.9569]]}, "structure_after_r2scan": {"lattice_angstrom": [[9.567, 5.524, 0.0], [-9.567, 5.524, 0.0], [0.0, 0.0, 44.87]], "sites_fractional": [["Ga", 0.0068, 0.5044, 0.6256], ["Ga", 0.1672, 0.8349, 0.6273], ["Ga", 0.0016, 0.0043, 0.6249], ["Ga", 0.1701, 0.3366, 0.6264], ["Ga", 0.3398, 0.6676, 0.6248], ["Ga", 0.3374, 0.1681, 0.6269], ["Ga", 0.503, 0.4963, 0.6251], ["Ga", 0.6708, 0.8428, 0.6258], ["Ga", 0.4979, 0.9995, 0.6254], ["Ga", 0.6702, 0.3323, 0.6249], ["Ga", 0.8354, 0.6683, 0.6193], ["Ga", 0.8356, 0.1734, 0.6236], ["N", 0.1728, 0.6714, 0.612], ["N", 0.331, 0.9995, 0.6114], ["N", 0.1702, 0.1687, 0.6121], ["N", 0.3384, 0.5007, 0.6105], ["N", 0.5033, 0.8353, 0.6103], ["N", 0.5049, 0.3328, 0.6104], ["N", 0.6684, 0.6712, 0.6123], ["N", 0.8372, 0.0059, 0.6105], ["N", 0.6657, 0.1656, 0.6104], ["N", 0.8366, 0.5019, 0.6108], ["N", 0.0007, 0.8366, 0.6106], ["N", 0.0052, 0.3381, 0.6106], ["Ga", 0.168, 0.6679, 0.5682], ["Ga", 0.333, 0.0001, 0.5682], ["Ga", 0.168, 0.1677, 0.5683], ["Ga", 0.3335, 0.4998, 0.5676], ["Ga", 0.5002, 0.8337, 0.5675], ["Ga", 0.5002, 0.3326, 0.5675], ["Ga", 0.6652, 0.6673, 0.5674], ["Ga", 0.8338, 0.0008, 0.5674], ["Ga", 0.6658, 0.1658, 0.5673], ["Ga", 0.8336, 0.4986, 0.5669], ["Ga", 0.0019, 0.8354, 0.5669], ["Ga", 0.0015, 0.3341, 0.5675], ["N", 0.0, 0.5, 0.5532], ["N", 0.1667, 0.8333, 0.5532], ["N", 0.0, 0.0, 0.5532], ["N", 0.1667, 0.3333, 0.5532], ["N", 0.3333, 0.6667, 0.5532], ["N", 0.3333, 0.1667, 0.5532], ["N", 0.5, 0.5, 0.5532], ["N", 0.6667, 0.8333, 0.5532], ["N", 0.5, 0.0, 0.5532], ["N", 0.6667, 0.3333, 0.5532], ["N", 0.8333, 0.6667, 0.5532], ["N", 0.8333, 0.1667, 0.5532], ["Ga", 0.0, 0.5, 0.5095], ["Ga", 0.1667, 0.8333, 0.5095], ["Ga", 0.0, 0.0, 0.5095], ["Ga", 0.1667, 0.3333, 0.5095], ["Ga", 0.3333, 0.6667, 0.5095], ["Ga", 0.3333, 0.1667, 0.5095], ["Ga", 0.5, 0.5, 0.5095], ["Ga", 0.6667, 0.8333, 0.5095], ["Ga", 0.5, 0.0, 0.5095], ["Ga", 0.6667, 0.3333, 0.5095], ["Ga", 0.8333, 0.6667, 0.5095], ["Ga", 0.8333, 0.1667, 0.5095], ["N", 0.1667, 0.6667, 0.4953], ["N", 0.3333, 1.0, 0.4953], ["N", 0.1667, 0.1667, 0.4953], ["N", 0.3333, 0.5, 0.4953], ["N", 0.5, 0.8333, 0.4953], ["N", 0.5, 0.3333, 0.4953], ["N", 0.6667, 0.6667, 0.4953], ["N", 0.8333, 1.0, 0.4953], ["N", 0.6667, 0.1667, 0.4953], ["N", 0.8333, 0.5, 0.4953], ["N", 0.0, 0.8333, 0.4953], ["N", 1.0, 0.3333, 0.4953], ["Ga", 0.1667, 0.6667, 0.4517], ["Ga", 0.3333, 1.0, 0.4517], ["Ga", 0.1667, 0.1667, 0.4517], ["Ga", 0.3333, 0.5, 0.4517], ["Ga", 0.5, 0.8333, 0.4517], ["Ga", 0.5, 0.3333, 0.4517], ["Ga", 0.6667, 0.6667, 0.4517], ["Ga", 0.8333, 1.0, 0.4517], ["Ga", 0.6667, 0.1667, 0.4517], ["Ga", 0.8333, 0.5, 0.4517], ["Ga", 0.0, 0.8333, 0.4517], ["Ga", 1.0, 0.3333, 0.4517], ["N", 0.0, 0.5, 0.4374], ["N", 0.1667, 0.8333, 0.4374], ["N", 0.0, 0.0, 0.4374], ["N", 0.1667, 0.3333, 0.4374], ["N", 0.3333, 0.6667, 0.4374], ["N", 0.3333, 0.1667, 0.4374], ["N", 0.5, 0.5, 0.4374], ["N", 0.6667, 0.8333, 0.4374], ["N", 0.5, 0.0, 0.4374], ["N", 0.6667, 0.3333, 0.4374], ["N", 0.8333, 0.6667, 0.4374], ["N", 0.8333, 0.1667, 0.4374], ["Ga", 0.0, 0.5, 0.3938], ["Ga", 0.1667, 0.8333, 0.3938], ["Ga", 0.0, 0.0, 0.3938], ["Ga", 0.1667, 0.3333, 0.3938], ["Ga", 0.3333, 0.6667, 0.3938], ["Ga", 0.3333, 0.1667, 0.3938], ["Ga", 0.5, 0.5, 0.3938], ["Ga", 0.6667, 0.8333, 0.3938], ["Ga", 0.5, 0.0, 0.3938], ["Ga", 0.6667, 0.3333, 0.3938], ["Ga", 0.8333, 0.6667, 0.3938], ["Ga", 0.8333, 0.1667, 0.3938], ["N", 0.1667, 0.6667, 0.3795], ["N", 0.3333, 1.0, 0.3795], ["N", 0.1667, 0.1667, 0.3795], ["N", 0.3333, 0.5, 0.3795], ["N", 0.5, 0.8333, 0.3795], ["N", 0.5, 0.3333, 0.3795], ["N", 0.6667, 0.6667, 0.3795], ["N", 0.8333, 1.0, 0.3795], ["N", 0.6667, 0.1667, 0.3795], ["N", 0.8333, 0.5, 0.3795], ["N", 0.0, 0.8333, 0.3795], ["N", 1.0, 0.3333, 0.3795], ["H", 0.3333, 1.0, 0.3568], ["H", 0.1667, 0.1667, 0.3568], ["H", 0.3333, 0.5, 0.3568], ["H", 0.5, 0.8333, 0.3568], ["H", 0.6667, 0.6667, 0.3568], ["H", 0.6667, 0.1667, 0.3568], ["H", 0.8333, 0.5, 0.3568], ["H", 0.0, 0.8333, 0.3568], ["H", 1.0, 0.3333, 0.3568], ["Ga", 0.9962, 0.4935, 0.001], ["Ga", 0.1658, 0.8279, 0.0023], ["Ga", 0.9967, 0.9986, 0.0004], ["Ga", 0.1637, 0.3317, 0.0002], ["Ga", 0.3314, 0.6634, 0.9997], ["Ga", 0.3301, 0.1649, 0.9991], ["Ga", 0.4974, 0.4993, 0.0003], ["Ga", 0.6633, 0.8325, 0.999], ["Ga", 0.4974, 0.9995, 0.0003], ["Ga", 0.6642, 0.3334, 0.9988], ["Ga", 0.8278, 0.6651, 0.0005], ["Ga", 0.8308, 0.1622, 0.0021], ["N", 0.1629, 0.6605, 0.0151], ["N", 0.3287, 0.9987, 0.0145], ["N", 0.164, 0.1635, 0.014], ["N", 0.3316, 0.498, 0.0146], ["N", 0.4971, 0.8324, 0.0138], ["N", 0.4975, 0.3313, 0.014], ["N", 0.6625, 0.6662, 0.0143], ["N", 0.8311, 0.9964, 0.0151], ["N", 0.6663, 0.1682, 0.0142], ["N", 0.8311, 0.4989, 0.0137], ["N", 0.9978, 0.8314, 0.014], ["N", 0.9976, 0.3294, 0.0151], ["Ga", 0.1665, 0.6655, 0.0582], ["Ga", 0.333, 0.0006, 0.0578], ["Ga", 0.1667, 0.1663, 0.0575], ["Ga", 0.3333, 0.4999, 0.0577], ["Ga", 0.4998, 0.8332, 0.0574], ["Ga", 0.4998, 0.3331, 0.0574], ["Ga", 0.6658, 0.6669, 0.0577], ["Ga", 0.833, 0.9992, 0.0581], ["Ga", 0.6666, 0.1674, 0.0577], ["Ga", 0.8328, 0.4996, 0.0575], ["Ga", 0.9996, 0.8333, 0.0578], ["Ga", 0.0002, 0.3329, 0.0582], ["N", 0.0, 0.5, 0.0721], ["N", 0.1667, 0.8333, 0.0721], ["N", 0.0, 0.0, 0.0721], ["N", 0.1667, 0.3333, 0.0721], ["N", 0.3333, 0.6667, 0.0721], ["N", 0.3333, 0.1667, 0.0721], ["N", 0.5, 0.5, 0.0721], ["N", 0.6667, 0.8333, 0.0721], ["N", 0.5, 0.0, 0.0721], ["N", 0.6667, 0.3333, 0.0721], ["N", 0.8333, 0.6667, 0.0721], ["N", 0.8333, 0.1667, 0.0721], ["Ga", 0.0, 0.5, 0.1158], ["Ga", 0.1667, 0.8333, 0.1158], ["Ga", 0.0, 0.0, 0.1158], ["Ga", 0.1667, 0.3333, 0.1158], ["Ga", 0.3333, 0.6667, 0.1158], ["Ga", 0.3333, 0.1667, 0.1158], ["Ga", 0.5, 0.5, 0.1158], ["Ga", 0.6667, 0.8333, 0.1158], ["Ga", 0.5, 0.0, 0.1158], ["Ga", 0.6667, 0.3333, 0.1158], ["Ga", 0.8333, 0.6667, 0.1158], ["Ga", 0.8333, 0.1667, 0.1158], ["N", 0.1667, 0.6667, 0.13], ["N", 0.3333, 1.0, 0.13], ["N", 0.1667, 0.1667, 0.13], ["N", 0.3333, 0.5, 0.13], ["N", 0.5, 0.8333, 0.13], ["N", 0.5, 0.3333, 0.13], ["N", 0.6667, 0.6667, 0.13], ["N", 0.8333, 1.0, 0.13], ["N", 0.6667, 0.1667, 0.13], ["N", 0.8333, 0.5, 0.13], ["N", 0.0, 0.8333, 0.13], ["N", 1.0, 0.3333, 0.13], ["Ga", 0.1667, 0.6667, 0.1736], ["Ga", 0.3333, 1.0, 0.1736], ["Ga", 0.1667, 0.1667, 0.1736], ["Ga", 0.3333, 0.5, 0.1736], ["Ga", 0.5, 0.8333, 0.1736], ["Ga", 0.5, 0.3333, 0.1736], ["Ga", 0.6667, 0.6667, 0.1736], ["Ga", 0.8333, 1.0, 0.1736], ["Ga", 0.6667, 0.1667, 0.1736], ["Ga", 0.8333, 0.5, 0.1736], ["Ga", 0.0, 0.8333, 0.1736], ["Ga", 1.0, 0.3333, 0.1736], ["N", 0.0, 0.5, 0.1879], ["N", 0.1667, 0.8333, 0.1879], ["N", 0.0, 0.0, 0.1879], ["N", 0.1667, 0.3333, 0.1879], ["N", 0.3333, 0.6667, 0.1879], ["N", 0.3333, 0.1667, 0.1879], ["N", 0.5, 0.5, 0.1879], ["N", 0.6667, 0.8333, 0.1879], ["N", 0.5, 0.0, 0.1879], ["N", 0.6667, 0.3333, 0.1879], ["N", 0.8333, 0.6667, 0.1879], ["N", 0.8333, 0.1667, 0.1879], ["Ga", 0.0, 0.5, 0.2315], ["Ga", 0.1667, 0.8333, 0.2315], ["Ga", 0.0, 0.0, 0.2315], ["Ga", 0.1667, 0.3333, 0.2315], ["Ga", 0.3333, 0.6667, 0.2315], ["Ga", 0.3333, 0.1667, 0.2315], ["Ga", 0.5, 0.5, 0.2315], ["Ga", 0.6667, 0.8333, 0.2315], ["Ga", 0.5, 0.0, 0.2315], ["Ga", 0.6667, 0.3333, 0.2315], ["Ga", 0.8333, 0.6667, 0.2315], ["Ga", 0.8333, 0.1667, 0.2315], ["N", 0.1667, 0.6667, 0.2458], ["N", 0.3333, 1.0, 0.2458], ["N", 0.1667, 0.1667, 0.2458], ["N", 0.3333, 0.5, 0.2458], ["N", 0.5, 0.8333, 0.2458], ["N", 0.5, 0.3333, 0.2458], ["N", 0.6667, 0.6667, 0.2458], ["N", 0.8333, 1.0, 0.2458], ["N", 0.6667, 0.1667, 0.2458], ["N", 0.8333, 0.5, 0.2458], ["N", 0.0, 0.8333, 0.2458], ["N", 1.0, 0.3333, 0.2458], ["H", 0.3333, 1.0, 0.2685], ["H", 0.1667, 0.1667, 0.2685], ["H", 0.3333, 0.5, 0.2685], ["H", 0.5, 0.8333, 0.2685], ["H", 0.6667, 0.6667, 0.2685], ["H", 0.6667, 0.1667, 0.2685], ["H", 0.8333, 0.5, 0.2685], ["H", 0.0, 0.8333, 0.2685], ["H", 1.0, 0.3333, 0.2685], ["O", 0.3499, 0.772, 0.724], ["O", 0.4307, 0.0295, 0.8981], ["Hf", 0.4263, 0.8618, 0.8095], ["O", 0.1442, 0.7936, 0.961], ["O", 0.0867, 0.1388, 0.8592], ["Hf", 0.2782, 0.8637, 0.8716], ["O", 0.9919, 0.465, 0.9593], ["Hf", 0.6874, 0.6911, 0.7961], ["O", 0.8661, 0.8982, 0.8457], ["O", 0.2412, 0.0126, 0.8514], ["O", 0.7325, 0.2024, 0.8551], ["O", 0.6774, 0.985, 0.7182], ["O", 0.9808, 0.2567, 0.8327], ["O", 0.9979, 0.5063, 0.6657], ["Hf", 0.8747, 0.3689, 0.6927], ["O", 0.8167, 0.6714, 0.9594], ["O", 0.4795, 0.9727, 0.6653], ["O", 0.521, 0.263, 0.8527], ["O", 0.5532, 0.9474, 0.77], ["O", 0.2382, 0.7714, 0.8294], ["Hf", 0.5405, 0.4342, 0.8692], ["O", 0.9704, 0.6416, 0.9183], ["Hf", 0.1525, 0.6368, 0.9366], ["O", 0.5243, 0.6739, 0.7108], ["O", 0.7688, 0.0621, 0.8045], ["O", 0.9689, 0.1399, 0.7693], ["Hf", 0.8833, 0.3017, 0.93], ["O", 0.6484, 0.769, 0.7576], ["Hf", 0.3462, 0.5122, 0.8147], ["Hf", 0.3656, 0.1697, 0.8246], ["O", 0.6817, 0.859, 0.9589], ["Hf", 0.0018, 0.8192, 0.9374], ["O", 0.6523, 0.62, 0.8407], ["O", 0.3395, 0.1861, 0.9571], ["O", 0.4855, 0.4179, 0.7202], ["Hf", 0.3565, 0.3434, 0.7565], ["O", 0.7486, 0.5888, 0.7675], ["Sc", 0.4328, 0.6777, 0.7509], ["O", 0.6873, 0.9314, 0.8954], ["O", 0.7502, 0.4182, 0.72], ["O", 0.2668, 0.3804, 0.8961], ["Hf", 0.7067, 0.7784, 0.8752], ["Hf", 0.828, 0.9908, 0.9341], ["O", 0.3811, 0.3752, 0.8358], ["O", 0.2324, 0.706, 0.8973], ["O", 0.2736, 0.4686, 0.7313], ["Hf", 0.8472, 0.0486, 0.6908], ["O", 0.9301, 0.2341, 0.7171], ["Hf", 0.3288, 0.3517, 0.9362], ["Hf", 0.9305, 0.5574, 0.8759], ["O", 0.3777, 0.6654, 0.6653], ["O", 0.4973, 0.4961, 0.9586], ["Hf", 0.3619, 0.495, 0.6881], ["Sc", 0.6684, 0.5186, 0.933], ["Hf", 0.1917, 0.7625, 0.7496], ["Sc", 0.0971, 0.5846, 0.8117], ["O", 0.3048, 0.6504, 0.9598], ["Sc", 0.6709, 0.6206, 0.7251], ["O", 0.5985, 0.6119, 0.8996], ["Hf", 0.0615, 0.012, 0.759], ["Hf", 0.5075, 0.1121, 0.7658], ["Hf", 0.5251, 0.2892, 0.6922], ["O", 0.0307, 0.7537, 0.8614], ["Hf", 0.497, 0.1663, 0.9337], ["O", 0.1371, 0.0751, 0.8011], ["O", 0.707, 0.2796, 0.778], ["O", 0.1953, 0.361, 0.6664], ["O", 0.8184, 0.6922, 0.6952], ["O", 0.4872, 0.3362, 0.911], ["O", 0.1918, 0.1831, 0.7378], ["O", 0.4925, 0.1532, 0.724], ["O", 0.1717, 0.3273, 0.9599], ["O", 0.8424, 0.1522, 0.9607], ["Hf", 0.7533, 0.9796, 0.7611], ["O", 0.474, 0.0699, 0.8126], ["O", 0.5084, 0.4737, 0.6656], ["O", 0.978, 0.9969, 0.6666], ["O", 0.8447, 0.1956, 0.6645], ["O", 0.6896, 0.3282, 0.666], ["O", 0.512, 0.7279, 0.8134], ["O", 0.472, 0.8972, 0.8547], ["O", 0.0106, 0.49, 0.7302], ["O", 0.2814, 0.6628, 0.7813], ["O", 0.9746, 0.3959, 0.7832], ["O", 0.4849, 0.535, 0.7779], ["O", 0.9811, 0.9782, 0.9583], ["O", 0.9099, 0.9598, 0.7249], ["Hf", 0.0938, 0.3222, 0.873], ["Hf", 0.9626, 0.0758, 0.8181], ["O", 0.8634, 0.8898, 0.7868], ["O", 0.8755, 0.8553, 0.9041], ["O", 0.0944, 0.8685, 0.7333], ["O", 0.2195, 0.3701, 0.7843], ["O", 0.9469, 0.1854, 0.9073], ["Hf", 0.0693, 0.346, 0.7502], ["Hf", 0.051, 0.9458, 0.8704], ["Hf", 0.6116, 0.0554, 0.8806], ["O", 0.3673, 0.1792, 0.6668], ["O", 0.1973, 0.4978, 0.8413], ["O", 0.6887, 0.1994, 0.9151], ["O", 0.0255, 0.6544, 0.7769], ["O", 0.3097, 0.9272, 0.7718], ["O", 0.6846, 0.8855, 0.6662], ["Hf", 0.8144, 0.2638, 0.8162], ["O", 0.9118, 0.475, 0.8338], ["O", 0.1478, 0.9362, 0.9068], ["O", 0.7372, 0.4882, 0.8866], ["O", 0.4898, 0.0323, 0.9614], ["Hf", 0.9995, 0.8574, 0.6934], ["Hf", 0.8515, 0.4741, 0.7594], ["Hf", 0.5045, 0.8479, 0.6909], ["O", 0.1143, 0.8257, 0.666], ["O", 0.0079, 0.4372, 0.8961], ["O", 0.4215, 0.2348, 0.7804], ["O", 0.6615, 0.3483, 0.957]]}, "definitions": "The barrier for holes is the channel's valence edge less the insulator's, and that for electrons is the insulator's conduction edge less the channel's. By our own rule, the glass's valence edge passes over one filled level for every 20 anions, which in oxides usually puts it 0.2 to 0.7 eV under the highest, and with nitrogen can put it further. Its conduction edge passes over up to as many empty levels that are spread over fewer than ten atoms.", "run_times": ["r²SCAN and HSE06 on the channel's crystal (4 atoms): 11 s on 16 vCPUs (Intel Xeon).", "melt, quench and vibrations of the glass with PET-MAD, 6 runs (106 atoms): 2,211 to 2,326 s each on 4 vCPUs (AMD EPYC).", "r²SCAN relaxation of the glass in the DFT code, 6 runs (106 atoms): 157 to 809 s each on 16 vCPUs (AMD EPYC, Intel Xeon).", "levels of the glass in the DFT code, once with HSE06 and twice with dielectric-dependent PBE0, 6 runs (106 atoms): 526 to 819 s each on 16 vCPUs (AMD EPYC, Intel Xeon).", "melt and quench of the insulator on the channel with PET-MAD, 10 runs (283 atoms): 843 to 2,110 s each on 16 vCPUs (AMD EPYC, Intel Xeon).", "r²SCAN relaxation of the stack in the DFT code, 10 runs (373 atoms): 414 to 1,133 s each on 16 vCPUs (AMD EPYC, Intel Xeon)."]}